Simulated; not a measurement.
{"formula": "Zr2TaAu", "space_group": "Pmmm", "property": "orbital make-up of the electronic states", "method": {"name": "r²SCAN, with Löwdin's projections of the states", "program": "our DFT code", "known_error": "In our tests on 61 crystals, our DFT code and VASP agreed within 0.05 eV on a centre and 1 point on a share nine times in ten, but another choice of orbitals often changes a share by 10 to 60% of itself, and typically moves a centre by 0.1 eV, or by 0.3 for an early metal's d and 0.7 for a metal's p."}, "notes": ["Our DFT code projects the states on free atoms' orbitals, made orthogonal by Löwdin's method, and our own script averages over energy, so counts and shares are approximate.", "A shell's centre is the mean energy of the middle 80% of its filled states, over all its element's atoms, and its marks are the means around their 10% and 90% points. Its count includes its share of the bonds, so a formally empty shell has one too.", "Energies are from the Fermi level, and states are counted down to −12 eV, or −17 for Zr 4d and Ta 5d. A shell may have gaps between its marks, so its centre is a mean and needn't be a level. Weight in a distant band can pull a mark far out, and the centre too.", "Densities of states are of both spins, and are converged to about 5%, except beside narrow peaks and in dips. Those at the Fermi level are averaged over about 0.1 eV, so beside a steep edge they take in its tail.", "The rest of the states lies in shells that aren't named, such as most elements' outer s, or in no orbital, as between the atoms. Most metals' empty p shells aren't projected on, so their neighbours' counts and shares take in part of that weight.", "These states are calculated without spin–orbit coupling, which would split Au 5d and Ta 5d."], "structure": {"cell": {"a": 3.243, "b": 3.561, "c": 6.95}, "sites": [["Zr", "2q", 0, 0, 0.2467], ["Ta", "1f", 0.5, 0.5, 0], ["Au", "1h", 0.5, 0.5, 0.5]], "relaxed_in": "r²SCAN", "starting_structure": "a calculated one from the Alexandria database"}, "values": {"filled_shells": {"Zr 4d": {"electrons_per_atom": 3.1, "centre_eV": -1.86, "lower_mark_eV": -5.1, "upper_mark_eV": -0.4}, "Ta 5d": {"electrons_per_atom": 4.0, "centre_eV": -1.48, "lower_mark_eV": -3.1, "upper_mark_eV": -0.4}, "Au 5d": {"electrons_per_atom": 9.5, "centre_eV": -5.35, "lower_mark_eV": -6.0, "upper_mark_eV": -4.0}}, "states_at_the_fermi_level_per_eV_per_atom": 0.82, "mean_states_per_eV_per_atom_in_ranges_from_the_fermi_level": {"−1.5 to 0 eV": 1.02, "−0.3 to 0 eV": 0.81, "0 to 0.3 eV": 0.95, "0 to 1.5 eV": 0.82}, "shares_at_the_fermi_level_percent": {"Zr 4d": 50, "Ta 5d": 26, "Au 5d": 4, "the rest": 21}, "states_at_the_fermi_level_per_eV_per_atom_of_its_element": {"Zr 4d": 0.82, "Ta 5d": 0.86, "Au 5d": 0.12}}, "ground_state": {"method": "r²SCAN", "program": "our DFT code", "energy_above_hull_meV_per_atom": 87, "magnetic_order": "none"}, "notes_on_the_results": {"notes": ["Within 1.5 eV of the Fermi level the density of states, per eV and atom and averaged over about 0.1 eV, is highest (1.36) at −0.80 eV. It stays above half of that from −2.48 to +0.88 eV, which reaches beyond those 1.5 eV. Within 1.5 eV of the Fermi level it is lowest (0.48) at +1.10 eV."]}, "run_times": {"this_property": ["Our DFT code, r²SCAN single point with density of states (4 atoms, 550 k-points, 3,600-point k-mesh for the density of states): 30 s on 4 vCPUs (AMD EPYC)."]}}